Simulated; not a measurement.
{"formula": "Na2CdNiCl6", "space_group": "R3", "property": "band gap", "method": {"name": "HSE06, without phonons or spin–orbit coupling", "program": "dft", "known_error": "In our tests on 44 magnetic insulators of 3d metals, HSE06 missed the measured gap, mostly an edge of absorption, by 0.7 eV on average, and was usually too wide."}, "notes": ["Whether the gap is direct is judged in the zone of the magnetic cell, which is twice as large as the crystal's primitive cell and folds its bands.", "Excitations within a partly filled d shell can absorb light far below this gap.", "The remaining notes are on the crystal's structure and ground state.", "r²SCAN+U can choose the wrong magnetic order, or give one to a crystal that really has none."], "values": {"band_gap_eV": 4.24, "gap_type": "indirect, but nearly direct", "least_direct_gap_eV": 4.26, "sizes_of_the_largest_moments_within_atomic_spheres_μB": {"Ni": 1.71}}, "structure": {"cell": {"a": 6.694, "c": 17.445}, "sites": [["Na", "3a", 0, 0, 0], ["Na", "3a", 0, 0, 0.4953], ["Cd", "3a", 0, 0, 0.2035], ["Ni", "3a", 0, 0, 0.6999], ["Cl", "9b", 0.008, 0.389, 0.442], ["Cl", "9b", 0.0602, 0.7025, 0.2811]], "relaxed_in": "r²SCAN+U (U = 2.4 eV on Ni)", "starting_structure": "a calculated one from the Alexandria database"}, "ground_state": {"method": "r²SCAN+U", "program": "dft", "energy_above_hull_meV_per_atom": 49, "band_gap_eV": 3.27, "magnetic_order": "antiferromagnetic"}, "run_times": {"this_property": ["HSE06 single point with band energies (20 atoms, 16 k-points, bands at 2 k-points, spin-polarised): 73 s on 16 vCPUs (Intel Xeon)."]}}